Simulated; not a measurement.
{"what": "Modifying a surface, as before an etch: O replaced by 2 F, on a rearranged form of fluorinated β-Ga₂O₃(010), with terminal F and bridging F", "coverage": "4 exchanges in the cell, which is 2.9 per nm², or 2 for each (1×1) cell of the unreconstructed face", "series": "The coverage changes, through 1, 2, 3, 4 and 6 in the cell.", "method": "Plane-wave PAW DFT in our DFT code, with a smooth cutoff centred on 570 eV, a Γ-centred 2×2 mesh, a dipole correction, and Gaussian smearing of 0.02 eV, extrapolated to zero. Slabs and gases were relaxed in r²SCAN+rVV10. RPBE, rev-vdW-DF2 and HSE06 are single points on the r²SCAN+rVV10 structures and lattice, and of those only rev-vdW-DF2 has dispersion. The cell keeps the untreated lattice, so a modified layer can be strained. Energies have no zero-point, thermal or spin–orbit terms, and none is a barrier. Each slab's energy had a search for lower electronic states, spin-polarised ones included (a lighter one in HSE06). Each gas is the lowest of a few shapes, in each functional's own lowest spin, which needn't be the measured ground state.", "starting_surface": "Ga₄₈F₃₂O₅₆, over 137.4 Å². The slab was cut from the bulk crystal, with 6 planes, of which the lowest 2 are held. Some of the top layer's O were each exchanged for two F, at places that were sought with the learned potential PET-MAD and ranked in r²SCAN+rVV10. Its back has the same ending, which is held too. All that, and any count in its name, describes the surface as it was first made. A further search with nothing added, on learned potentials and then in DFT, found a rearranged form, which is the start here. Its energy against the first, in eV a cell, is -1.60 in r²SCAN+rVV10, -0.19 in RPBE and -0.83 in rev-vdW-DF2. Back bonds broken: 15 Ga–O and 8 Ga–F. New ones: 12 Ga–F and 17 Ga–O. Some F has gone into the slab, down to 2.0 Å under the first form's top cation. Atoms other than H, N, O, S and halogens that lie over 1.2 Å from the first places that they best match: 12 Ga (up to 2.2 Å). A real surface needn't have this form.", "search": "Basin hopping with short anneals, on the learned potentials PET-MAD-XS and PET-MAD-S (1.6), which have no spin, tried 9,421 structures, with the added atoms on the surface, in its bonds and beneath it. From the lowest, 400 more were tried on another learned potential. The lowest from a search that began on the surface as it was first made was a start and a candidate too. The lowest structures at a neighbouring coverage (after a further search) were also tried here, first on a learned potential. The structure shown was missed by this coverage's own search, and found by a further search from a neighbouring coverage's lowest. The surface's own atoms could move, but none was added or lost beyond the exchange, which fixes only the net composition. A structure didn't count if a molecule had come off, if two like added atoms had bonded, if one lay among the held atoms, or if it stood over 6 Å above the starting top. DFT calculated 26 of them and relaxed 9, with PET-MAD-S choosing the optimiser's steps. The lowest in this cell needn't be the real surface's form, nor one that it can reach.", "known_errors": "This surface's values haven't been checked against measurements. On elemental metals, r²SCAN+rVV10 overbound 14 measured adatoms by a mean 12% of their bonds (0.41 eV), and RPBE erred by 5%. Against nine measured enthalpies of reactions among main-group gases, the bare electronic energies were off by a mean 2% (0.16 eV) in r²SCAN+rVV10, 8% in RPBE, 5% in rev-vdW-DF2 and 2% in HSE06. Against four of tungsten's fluorides, which also lack spin–orbit coupling, r²SCAN+rVV10 overbound by a mean 7% (0.9 eV). Removal energies haven't been checked against measurements, and aren't etch rates. They can jump by several eV between coverages, with how well the hole heals. Of about 1,600 whose remaining atoms another calculation also reached, a fifth were over 10% lower with the rest in its lowest known form. RPBE's removal energies can be far below the others'. In one test each on Si, TiN and HfO₂, relaxing the slabs in RPBE at its own volume raised them by 1, 5 and 19% (up to 0.65 eV), which closed under a fifth of that difference. A second search, twice as hard and from another seed, ended over 0.05 eV a cell above or below the first in 3 of 78 plain overlayers, and in 33 of 76 rebuilt layers. Those 33 differed by a median 3% of the mean reaction energy (0.04 eV), and four by over 10%. On the same structures and one k-point, VASP differed from our DFT code by a mean 0.7% in both 173 reaction energies (0.01 eV) and 100 removal energies (0.03 eV). Lower structures can still have been missed. A rebuilt layer's shift of levels depends on the structure that its search ended in, which all the methods share. In 76 such layers a second search moved it by a mean 22% (0.24 eV) in r²SCAN+rVV10, and by up to 2 eV, with a change of sign. It moved 78 plain overlayers' shifts by a mean 4%, and seven of those by 0.05 to 0.5 eV.", "lowest_structure_in_r²SCAN+rVV10": "Back bonds broken in the cell, besides those of the atoms that were exchanged: 17 (10 of them to the starting surface's bridging OH, NHₓ or F). Added atoms that lie beneath a neighbour: 0. Atoms other than H, N, O, S and halogens that lie over 1.2 Å from the starting places that they best match: 5 Ga (up to 5.0 Å; 1 lifted by over 1.5 Å, and at most 2.0). New bonds among the surface's own atoms: 10 Ga–O and 7 Ga–F. These changes count from the rearranged start. Of the back bonds of the surface as it was first made it breaks fewer (15), so some may only undo that rearrangement.", "reaction_energies_eV (negative is downhill)": [{"reaction": "O(surface) + 2 HF(g) → 2 F(surface) + H₂O(g)", "mean_from_the_starting_surface": {"r²SCAN+rVV10": -0.97, "RPBE": -0.74, "rev-vdW-DF2": -0.78, "HSE06": -0.79}, "methods_on_its_sign": "they agree", "mean_from_3_to_4_in_the_cell": {"r²SCAN+rVV10": -0.86, "RPBE": -0.66, "rev-vdW-DF2": -0.79, "HSE06": -0.48}}, {"reaction": "O(surface) + F₂(g) → 2 F(surface) + 1/2 O₂(g)", "mean_from_the_starting_surface": {"r²SCAN+rVV10": -4.11, "RPBE": -3.77, "rev-vdW-DF2": -3.77, "HSE06": -3.99}, "methods_on_its_sign": "they agree"}], "taking_off_an_atom": {"about": "The energy to take one atom of the surface into the gas, alone or with ligands from within 5 Å. PET-MAD-S ranked up to 12 unlike atoms that have enough within that reach, mostly with only their own and the nearest others, and DFT relaxed what the easiest of those left behind. That had no further search, so each value is an upper bound on its reaction's energy in this cell. A lone atom was taken from a modified site. Bonds and moves are net changes, since a like atom can drop into the hole. Only these products were tried.", "from_this_surface": [{"leaves_as": "GaF₃(g)", "its_unpaired_electrons_in_r²SCAN+rVV10": 0, "energy_eV": {"r²SCAN+rVV10": 3.59, "RPBE": 1.55, "rev-vdW-DF2": 2.77, "HSE06": 2.65}, "methods_on_the_sign": "they agree", "bonds_cut": {"Ga–F": 5}, "its_ligands": "It had 3 of its 3 ligands already.", "atoms_tried": 9, "largest_move_of_the_rest_Å": 0.68}]}, "the_modified_layer": {"about": "All in r²SCAN+rVV10, as means over each group. For the surface's own atoms, two numbers are the values before and after the modification. Bonds are judged by distance. A back bond joins two of the starting surface's atoms, other than H and terminal groups, and counts as broken once it's 25% longer or another atom has gone into it. ICOHP (more negative for a stronger covalent bond, and not a bond energy) and the bond order ICOBI come from our DFT code's own, still provisional projection, and compare only between bonds of the same elements. Bader's charges are left out where their basins are in doubt. Löwdin's depend on the projection, and show only trends. The starting surface already has atoms like the added ones, so which count as added, here and in the structure, goes only by matching their places, and differs from the net change. That also counts any contact that has only slipped across our limit for a bond, with hardly a move.", "added_atoms": [{"atoms": "6 F, bonded to 2 Ga", "height_over_those_Å": 0.58, "Bader_charge_e": -0.75, "Löwdin_charge_e": -0.43, "F–Ga": {"length_Å": 1.925, "range_Å": [1.82, 2.03], "ICOHP_eV": -4.49, "ICOBI": 0.39}}, {"atoms": "2 F, bonded to 1 Ga", "height_over_those_Å": 1.65, "Bader_charge_e": -0.7, "Löwdin_charge_e": -0.48, "F–Ga": {"length_Å": 1.72, "ICOHP_eV": -7.6, "ICOBI": 0.74}}], "net_change_in_the_count_of_F_atoms, by_their_bonds_to_atoms_other_than_H": {"F with 2": 11, "F with 3": -3}, "lowest_and_highest_added_atom_over_the_starting_top_Å": [-1.44, 2.01], "mean_distance_to_the_nearest_like_added_atom_Å": {"F": 2.98}, "the_surface's_atoms": [{"atoms": "6 Ga, bonded to 1 F of the added atoms", "rise_Å": -0.03, "Bader_charge_e": [2.04, 2.1], "change_of_Löwdin_charge_e": 0.04, "back_bonds_an_atom": {"before": 5.3, "kept": 4.0, "broken": 0.3, "lost_in_the_exchange": 1.0, "new": {"F": 0.7, "O": 0.3}}, "kept_back_bonds": {"to": "F, O", "length_Å": [1.946, 1.953], "ICOHP_eV": [-4.62, -4.54], "ICOBI": [0.441, 0.43]}}, {"atoms": "3 Ga, bonded to 2 F of the added atoms", "rise_Å": 0.45, "Bader_charge_e": [2.05, 2.11], "change_of_Löwdin_charge_e": 0.1, "back_bonds_an_atom": {"before": 5.0, "kept": 3.0, "broken": 0.7, "lost_in_the_exchange": 1.3}, "kept_back_bonds": {"to": "F, O", "length_Å": [1.96, 1.952], "ICOHP_eV": [-4.48, -4.63], "ICOBI": [0.424, 0.447]}}, {"atoms": "1 lifted Ga, bonded to 2 F of the added atoms", "rise_Å": 2.0, "Bader_charge_e": [2.13, 2.19], "change_of_Löwdin_charge_e": 0.13, "back_bonds_an_atom": {"before": 6.0, "kept": 3.0, "broken": 3.0}, "kept_back_bonds": {"to": "F", "length_Å": [1.975, 1.984], "ICOHP_eV": [-4.03, -3.72], "ICOBI": [0.341, 0.323]}}], "broken_back_bonds_in_the_cell": 17}, "levels_eV": {"about": "The edges are the highest filled and lowest empty levels on the mesh, from the vacuum over the top face. The whole slab's are often states of its untreated back, so the upper half's take only levels with a third or more of their weight above about the starting slab's middle, and can jump by 1 eV or more as a level crosses that share. They are a thin slab's, which may be surface states, and aren't the bulk's ionisation energy or electron affinity.", "edges": {"r²SCAN+rVV10": {"before": {"whole_slab": [-9.01, -5.66], "upper_half": [-9.01, -5.66]}, "after": {"whole_slab": [-9.14, -5.71], "upper_half": [-9.18, -5.71]}}, "HSE06": {"before": {"whole_slab": [-9.92, -5.34], "upper_half": [-9.92, -5.34]}, "after": {"whole_slab": [-10.08, -5.4], "upper_half": [-10.12, -5.4]}}}, "rise_of_the_vacuum_level_over_the_held_atoms'_potential": {"r²SCAN+rVV10": 0.08, "RPBE": 0.1, "rev-vdW-DF2": 0.09, "HSE06": 0.09}}, "other_structures": {"others_that_r²SCAN+rVV10_relaxed_to_within_0.01_to_0.2_eV_a_cell": 2, "some_with_other_sites_or_bonds (which needn't be the next lowest)": [{"r²SCAN+rVV10_energy_above_this_one_eV_a_cell": 0.23, "added_atoms": "4 F bonded to 2 Ga; 2 F bonded to 3 Ga; 1 F bonded to 1 Ga; 1 F bonded to 2 Ga, with at least one of those over 0.6 Å above it. Broken bonds of the surface's own: 22. New ones: 20."}, {"r²SCAN+rVV10_energy_above_this_one_eV_a_cell": 0.53, "added_atoms": "6 F bonded to 2 Ga; 2 F bonded to 1 Ga. Broken bonds of the surface's own: 22. New ones: 19."}]}, "structure": {"about": "Relaxed in r²SCAN+rVV10, in Cartesian Å, and without its 69 deepest atoms.", "cell": [[11.595, 0.0, 0.0], [-2.913, 11.854, 0.0], [0.0, 0.0, 30.0]], "added": ["F 8.86 6.29 14.27", "F 2.92 9.55 13.92", "F 7.66 4.65 12.21", "F 1.34 7.81 12.20", "F 0.05 1.87 10.87", "F 8.56 9.92 10.85", "F 5.82 1.85 10.84", "F 2.72 1.76 10.82"], "others": ["Ga 8.78 6.21 12.55", "Ga 2.81 8.88 12.34", "F 7.31 7.54 12.32", "F -1.49 11.71 12.24", "F 10.14 0.04 12.22", "F 4.39 11.78 12.22", "F 4.33 0.03 12.21", "F 4.40 7.89 12.17", "F -1.51 7.61 12.16", "F 10.04 4.67 12.15", "Ga 5.94 7.75 11.10", "Ga 8.71 0.29 11.03", "Ga -2.90 11.82 11.02", "Ga 2.88 11.79 11.00", "Ga -0.03 11.65 10.98", "Ga 8.90 3.90 10.93", "F 5.95 9.70 10.91", "Ga -0.21 7.94 10.89", "O 2.89 9.90 10.86", "O 8.52 2.10 10.84", "O 0.12 9.79 10.78", "F 0.05 6.03 10.75", "F 8.71 6.11 10.58", "F 2.86 6.01 10.57", "O 5.76 6.00 10.56", "O 7.17 11.77 9.69", "O 7.30 0.07 9.67", "O -1.50 11.85 9.65", "O 1.43 11.77 9.63", "Ga 1.39 2.19 9.52", "Ga 7.13 2.19 9.48", "Ga 1.56 9.67 9.48", "O 7.57 4.06 9.44", "Ga 4.31 5.86 9.41", "O 6.96 7.92 9.41", "F 10.09 3.94 9.41", "Ga 7.34 9.76 9.41", "O 1.13 7.80 9.39", "Ga 1.30 5.81 9.36", "F -1.41 7.97 9.34", "Ga 7.24 5.95 9.29", "O 1.66 3.99 9.27", "F 4.35 7.87 9.25", "F 4.36 4.00 9.16", "Ga 10.13 1.07 8.16", "Ga 4.35 1.04 8.16", "Ga 4.31 10.84 8.16", "Ga -1.43 10.78 8.14", "O 0.14 1.90 8.08", "O 5.94 1.94 8.05", "O 2.76 9.90 8.02", "O 5.89 9.85 8.01", "O 8.55 9.94 8.00", "O 2.77 2.00 8.00", "O 8.58 2.08 7.99", "O 2.93 5.92 7.98", "O 0.12 9.78 7.94", "O 5.75 5.97 7.92", "O 8.53 5.93 7.88", "O 0.08 5.93 7.88", "Ga 8.86 4.07 7.88", "Ga -0.15 7.80 7.86", "Ga 2.92 3.95 7.83"]}, "run_times": ["r²SCAN+rVV10 relaxation of the starting surface in our DFT code, with other functionals' single points, 2 runs (136 atoms): 903 to 1,370 s each on 16 vCPUs (AMD EPYC, Intel Xeon).", "r²SCAN+rVV10 relaxations of a gas in our DFT code, with other functionals' single points, 5 runs (2 to 4 atoms): 88 to 1,851 s each on 8 vCPUs (AMD EPYC, Intel Xeon).", "relaxations with the treatment undone, on the learned potential PET-MAD-S (1.6): 102 s on 16 vCPUs (Intel Xeon 6975P-C).", "HSE06 single points in our DFT code, from r²SCAN+rVV10's states, 2 runs (136 to 140 atoms): 52 to 82 s each on one H100.", "basin hopping on the learned potentials PET-MAD-XS and PET-MAD-S (1.6), 5 runs (140 atoms): 2,124 to 3,109 s each on 16 vCPUs (AMD EPYC, Intel Xeon).", "random changes to structures, with no calculation, 2 runs: 14 s each on 4 vCPUs (Intel Xeon).", "relaxations with a learned potential, and not DFT, 5 runs (140 atoms): 2 to 33 s each on one shared H100.", "r²SCAN+rVV10 relaxations of a coverage's candidates in our DFT code, with other functionals' single points, 3 runs (140 atoms): 1,226 to 2,976 s each on 16 vCPUs (AMD EPYC 9755, Intel Xeon 6975P-C).", "r²SCAN+rVV10 relaxations of the surfaces that products leave behind, in our DFT code, with other functionals' single points (136 atoms): 1,251 s on 16 vCPUs (AMD EPYC 9755)."]}